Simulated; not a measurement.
{"formula": "NaClF2", "space_group": "R-3m", "property": "refractive index and optical absorption", "method": {"name": "r²SCAN by independent particles, moved to HSE06's gap, without excitons, local fields, phonons or spin–orbit coupling", "program": "dft", "known_error": "In our tests on 54 crystals with direct gaps over 1.2 eV, it missed the refractive index measured below the gap by 3% on average, while Abbe numbers were about a quarter too high, and absorption near the edge was often only half the measured."}, "notes": ["The onsets rest on HSE06's gap, which is too narrow in such halides, and leave out excitons, which lower a real edge and so take back part of that error. In our tests on five, that gap lay from 1.5 eV under the measured edge of absorption to 0.3 above it.", "Coordinates of k are in the reciprocal axes of the conventional cell.", "The remaining notes are on the crystal's structure and ground state.", "The gap of a halide in r²SCAN is typically 25 to 35% too narrow, by our tests."], "caution": "Some of these results are doubtful; see the notes after them.", "values": {"refractive_index_at_long_wavelengths": 1.56, "electronic_permittivity": 2.43, "refractive_index_at_589_nm": 1.58, "refractive_index_at_589_nm_by_polarisation": {"across c": 1.38, "along c": 1.91}, "birefringence_at_long_wavelengths": 0.491, "birefringence_at_589_nm": 0.528, "abbe_number": 38, "onset_of_direct_absorption_at_1_per_μm_eV": 5.45, "onset_above_band_gap_eV": 1.26, "onset_of_direct_absorption_at_10_per_μm_eV": 6.83, "direct_absorption_at_589_nm_per_μm": 0, "efficiency_of_an_ideal_solar_cell_0.5_μm_thick_by_direct_absorption_percent": 0.0}, "structure": {"cell": {"a": 3.684, "c": 17.119}, "sites": [["Na", "3a", 0, 0, 0], ["Cl", "3b", 0, 0, 0.5], ["F", "6c", 0, 0, 0.3899]], "relaxed_in": "r²SCAN", "starting_structure": "a calculated one from the Open Quantum Materials Database"}, "ground_state": {"method": "r²SCAN", "program": "dft", "energy_above_hull_meV_per_atom": 9, "magnetic_order": "none"}, "notes_on_the_results": {"notes": ["Every transition is moved up by 1.40 eV, which makes the least direct gap 4.28 eV, as in HSE06. The band gap in HSE06 is 4.20 eV, and without phonons nothing is absorbed between the two.", "The transition across r²SCAN's least direct gap, at the zone-boundary point k = (0, 0, 1.5), is forbidden or nearly so: its Kane energy 2|p|²/m is under 0.01 eV. The first transition at that point whose mean Kane energy is 1 eV or more lies 2.46 eV higher.", "Direct absorption that is under 1 per μm, but can still matter in a thick piece, begins at the least direct gap of 4.28 eV.", "Some polarisation reaches 1 per μm at 5.24 eV, but from 6.47 to 6.71 eV none does, and only at 7.22 eV do they all. By axis, it is first reached at 7.22 eV across c and 5.24 eV along c. In between, the strongest absorption falls back to 0.00 per μm, at 6.62 eV.", "Up to 11 eV, the mean ε₂, smoothed by 0.1 eV, has peaks of 0.28 at 6.2 eV and 9.6 at 7.8 eV.", "A weaker band lies below the main absorption, and the onset at 1 per μm may be either's."]}, "run_times": {"this_property": ["HSE06 single point with band energies (4 atoms, 196 k-points, bands at 2 k-points): 9 s on 16 vCPUs (Intel Xeon).", "r²SCAN single point with independent-particle optics (4 atoms, 256 k-points, 30 bands, k·p interpolation between the k-points): 11 s on 4 vCPUs (AMD EPYC).", "r²SCAN single point with independent-particle optics (4 atoms, 256 k-points, 1 k-point for the optics, 8 empty bands): 2 s on 4 vCPUs (AMD EPYC).", "Together these used 3.3 vCPU-minutes."]}}